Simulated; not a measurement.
{"formula": "Y2NiRhO6", "space_group": "P2_1/c", "property": "lattice thermal conductivity", "of": {"temperature_K": 600}, "method": {"name": "the phonons' Boltzmann equation with three-phonon, four-phonon and isotope scattering but none by electrons or spins, and wave-like tunnelling between branches, on forces from r²SCAN+U", "program": "The DFT code, phono3py 4.13 and FourPhonon 1.3, with our own scripts for the force constants", "known_error": "In our test on six metals, against the lattice's part in published calculations that have the electrons' scattering, three came within 15% and three were about 2 to 4 times too high, and four carbides and nitrides that we checked for their high values were 4 to 9 times too high."}, "notes": ["The crystal is taken as perfectly ordered, and any mixing of its elements on one kind of site, as in a solid solution, would usually lower the conductivity, and greatly if their masses differ widely.", "The conductivity is a mean over directions, for the perfect lattice as it is at 0 K, whether or not that survives to this temperature.", "The force constants were fitted to the forces in 70 randomly displaced supercells, without the long-range forces of Born charges, which need a gap.", "The forces are those of the ferrimagnetic state that was calculated, at 0 K. Heat that the spins carry is left out, and so is their scattering of phonons. That scattering would lower the lattice's part, above all where the spins are disordered.", "The strongest bonds set the cubic forces' share, which says little of a loosely held atom.", "The carriers' medians are weighted by the heat that each mode carries, and that of the free path needn't be the product of the other two. These medians follow whichever modes still carry the heat, so more scattering can raise them.", "Branches are counted from the lowest at each wavevector.", "The phonons' mesh has 315 wavevectors, and a listed mode's share of the heat is that of all its equivalent wavevectors together. The modes nearest Γ also stand for the longer waves that the mesh misses, so their shares, and those of the lowest frequencies, depend on the mesh. The four-phonon rates are sampled at random, so the lifetime and share of a mode that is scattered mostly that way can be far off.", "Tunnelling between branches is in the conductivity, and is left out of the shares of the heat and of the medians.", "An element's sites are numbered in the order in which the structure lists them.", "The heat capacity and the diffusivity too are the vibrations' alone.", "The supercells' electrons are smeared by 0.2 eV, which weakens any anomaly that comes from the Fermi surface.", "Wavevectors q are in the reciprocal axes of the conventional cell.", "The remaining notes are on the crystal's structure and ground state.", "r²SCAN+U can choose the wrong magnetic order, or give one to a crystal that really has none."], "caution": "Some of these results are doubtful; see the notes after them.", "structure": {"cell": {"a": 5.267, "b": 5.665, "c": 9.142, "beta": 124.45}, "sites": [["Y", "4e", 0.2217, 0.0787, 0.7476], ["Ni", "2a", 0, 0, 0], ["Rh", "2d", 0.5, 0, 0.5], ["O", "4e", 0.1252, 0.1923, 0.4406], ["O", "4e", 0.2603, 0.7, 0.4396], ["O", "4e", 0.3729, 0.0414, 0.2523]], "relaxed_in": "r²SCAN+U (U = 2.4 eV on Ni)", "starting_structure": "a calculated one from the Alexandria database"}, "values": {"conductivity_W_per_m_K": 2.8, "conductivity_by_axis_W_per_m_K": {"a": 2.7, "b": 3.0, "c": 2.7}, "isotopically_pure_conductivity_W_per_m_K": 2.8, "conductivity_in_100_nm_grains_W_per_m_K": 2.3, "conductivity_by_axis_within_one_100_nm_grain_W_per_m_K": {"a": 2.3, "b": 2.5, "c": 2.2}, "frequency_below_which_heat_is_carried_in_100_nm_grains_cm-1": {"50%": 77, "90%": 252}, "percent_of_heat_by_the_lowest_three_branches_in_100_nm_grains": 64, "lattice_thermal_diffusivity_mm2_per_s": 0.81, "isochoric_heat_capacity_MJ_per_m3_K": 3.46, "heat_carriers": {"median_free_path_nm": 15, "median_speed_km_per_s": 3.1, "median_lifetime_ps": 3.7, "percent_of_heat_capacity_that_carries_half_the_heat": 0.52}, "frequency_below_which_heat_is_carried_cm-1": {"50%": 61, "90%": 217}, "percent_of_heat_by_frequency_cm-1": {"0 to 50": 24, "50 to 100": 48, "100 to 150": 8, "150 to 200": 7, "200 to 250": 4, "250 to 300": 2, "300 to 350": 1, "350 to 400": 1, "over 400": 4}, "percent_of_heat_by_branch": {"1": 25, "2": 22, "3": 25, "4": 3, "5": 1, "6": 1, "7 to 60": 22}, "modes_that_carry_the_most_heat": [{"branch": 3, "at": "q = (0, 1/7, 0)", "equivalent_wavevectors": 2, "frequency_cm-1": 58, "speed_km_per_s": 6.8, "lifetime_ps": 14, "percent_of_heat": 6.5}, {"branch": 3, "at": "q = (1/9, 0, −1/5)", "equivalent_wavevectors": 2, "frequency_cm-1": 51, "speed_km_per_s": 6.1, "lifetime_ps": 12, "percent_of_heat": 4.0}, {"branch": 3, "at": "q = (1/9, 0, 0)", "equivalent_wavevectors": 2, "frequency_cm-1": 52, "speed_km_per_s": 5.9, "lifetime_ps": 11, "percent_of_heat": 3.6}, {"branch": 1, "at": "q = (1/9, 1/7, 0)", "equivalent_wavevectors": 4, "frequency_cm-1": 38, "speed_km_per_s": 3.0, "lifetime_ps": 16, "percent_of_heat": 2.5}, {"branch": 1, "at": "q = (1/9, 1/7, −1/5)", "equivalent_wavevectors": 4, "frequency_cm-1": 37, "speed_km_per_s": 3.1, "lifetime_ps": 15, "percent_of_heat": 2.4}, {"branch": 2, "at": "q = (0, 1/7, 0)", "equivalent_wavevectors": 2, "frequency_cm-1": 34, "speed_km_per_s": 3.9, "lifetime_ps": 15, "percent_of_heat": 2.3}, {"branch": 3, "at": "q = (0, 0, 1/5)", "equivalent_wavevectors": 2, "frequency_cm-1": 56, "speed_km_per_s": 6.0, "lifetime_ps": 6.8, "percent_of_heat": 2.3}, {"branch": 3, "at": "q = (1/9, 1/7, −1/5)", "equivalent_wavevectors": 4, "frequency_cm-1": 77, "speed_km_per_s": 6.2, "lifetime_ps": 3.2, "percent_of_heat": 2.0}], "heat_capacity_weighted_anharmonic_linewidth_percent_of_frequency": 4.3, "cubic_forces_at_classical_thermal_displacements_percent_of_harmonic": 22, "four_phonon_percent_of_heat_carrying_phonons_scattering": 16, "tunnelling_percent_of_conductivity": 20}, "ground_state": {"method": "r²SCAN+U", "program": "dft", "energy_above_hull_meV_per_atom": 16, "magnetic_order": "ferrimagnetic", "kind_of_order_is_decided_in_this_method": false}, "notes_on_the_results": {"notes": ["In r²SCAN+U the crystal has no gap, or one of under 0.1 eV. Heat that electrons carry, which is most of a good metal's, is left out, and so is their scattering of phonons. In our test, InAs, InSb and black phosphorus, whose calculated gaps are under 0.1 eV, came within 13% of their measured conductivities. Cu, TiC and θ-TaN came within 15% of the lattice's part in published calculations that have that scattering, but W was 4 times as high. Al was about 2 to 3.5 times as high as published even without it. TiN, HfN, TaC and NbC, which were checked for their high values, were 4 to 9 times as high as published lattice parts.", "The conductivity would be 17% higher without four-phonon scattering, and unchanged in the relaxation-time approximation.", "Our own correction for the longest sound waves, which phono3py's mesh samples poorly, gives 15% of the conductivity.", "The grains' walls are taken to scatter every phonon. The conductivity in grains includes 0.57 W/(m K) of tunnelling, which was calculated again with the walls' scattering added to the modes' widths. The values by axis within one grain include tunnelling.", "Tunnelling isn't calculated again for the mean values without four-phonon scattering and with one isotope of each element, but is held at 0.57 W/(m K).", "By the fitted force constants, the lowest optical mode at Γ is 85 cm⁻¹, with 56% of its kinetic energy on Y, 21% on O (11% on O1) and 18% on Rh; and the lowest mode of the waves that double the cell, at q = (0, 0, 1/2), is 65 cm⁻¹, moving the atoms mostly along a, with 45% of its kinetic energy on Y, 23% on Rh, 22% on O and 11% on Ni. A mode can be low because its atoms are heavy, so these shares needn't show which atom is held most loosely.", "At 600 K its phonons are strongly damped. Heat then also shifts their frequencies, which is left out, and can change the value by a third or more.", "A separate calculation of its harmonic spectrum, by frozen waves, found no imaginary mode at its own wavevectors.", "The remaining notes are on the crystal's structure and ground state.", "The magnetic order is undecided, since the lowest states are too close to rank with confidence.", "Against the structure on which the magnetic orders were first compared, the lowest one's relaxation strains the crystal by up to 1.4% and shifts atoms by up to 0.04 Å.", "The crystal comes out as a metal with its U, which suits insulators: a U favours moments, and an order of charges or orbitals that would open a gap can be missed.", "The ground state leaves out spin–orbit coupling, which is strong on Rh, and can change or remove the moments, and with them the order and any gap."]}, "run_times": {"this_property": ["Drawing of randomly displaced supercells: 2 s on 4 vCPUs (AMD EPYC).", "r²SCAN+U single point, 74 runs (spin-polarised): from 66 s (60 atoms, 30 k-points) to 11 min (100 atoms, 30 k-points) on 16 vCPUs, summing to 4.3 h.", "phono3py and FourPhonon, phonon Boltzmann transport with three-phonon scattering and randomly sampled four-phonon processes, after a fit of force constants to given forces (20 atoms, 315 three-phonon q-points): 5.0 min on 16 vCPUs (Intel Xeon).", "Together these used 70 vCPU-hours."]}}